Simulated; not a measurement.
{"formula": "CaPt3O6", "space_group": "Cmmm", "property": "self-trapping of a carrier as a small polaron", "of": {"carrier": "electron"}, "method": {"name": "r²SCAN supercell at one k-point, searched from several distortions in PBEsol, with the carrier's self-interaction avoided by taking its energy from an orbital of the distorted, neutral cell and its forces from a run with a twentieth of it", "program": "VASP 6.6.1, with our DFT code for the permittivities", "known_error": "In 34 cases in oxides and halides, of which only three were free holes, it agreed with measurement on whether a carrier traps itself."}, "notes": ["A starting distortion around a single atom was calculated for Pt, and for no other element.", "Only a few of the crystal's bonds and sites were distorted, so a trap elsewhere isn't ruled out.", "The values leave out spin–orbit coupling."], "caution": "The crystal's structure or ground state is in some doubt; see the notes after the results.", "values": {"trapping_energy_eV": 0.0}, "structure": {"cell": {"a": 7.228, "b": 10.181, "c": 3.228}, "sites": [["Ca", "2a", 0, 0, 0], ["Pt", "2b", 0.5, 0, 0], ["Pt", "4f", 0.25, 0.25, 0.5], ["O", "4j", 0, 0.1625, 0.5], ["O", "8p", 0.2059, 0.3699, 0]], "relaxed_in": "r²SCAN", "starting_structure": "a calculated one, made by putting other elements into a structure from the Materials Project or the Crystallography Open Database and relaxing it with the learned potential PET-OMat"}, "ground_state": {"method": "r²SCAN", "program": "our DFT code", "energy_above_hull_meV_per_atom": 0, "magnetic_order": "none"}, "notes_on_the_results": {"notes": ["The supercell has 80 atoms, and its images lie 9.7 Å apart. In that cell, at one mean-value k-point, away from Γ, VASP relaxed two starting distortions with PBEsol, in which none bound the electron, and then the likeliest of them with r²SCAN. In r²SCAN, at that k-point, the undistorted cell's lowest empty orbital is 68% on Pt and 31% on O, counting only what lies within spheres about the atoms, which would miss much of it if it is s-like.", "No self-trapped electron was found. From the likeliest starting structure it spread too far to count as localised in both functionals, even when the forces that it exerts on the atoms were artificially increased. So the trapping energy is given as 0. A large polaron, wider than the cell, isn't ruled out.", "The remaining notes are on the crystal's structure and ground state.", "In r²SCAN, a gap as narrow as this crystal's is often half the real one, or less."]}, "run_times": {"this_property": ["Our DFT code, r²SCAN single point (10 atoms, 105 k-points): 3 s on 4 vCPUs (Intel Xeon 6975P-C).", "Our DFT code, r²SCAN DFPT permittivity and Born charges with their ground state (10 atoms, 105 k-points): 1.8 min on 16 vCPUs (AMD EPYC).", "Our DFT code, r²SCAN DFPT Γ-point phonons with their ground state (10 atoms, 105 k-points): 8.4 min on 16 vCPUs (AMD EPYC).", "pydefect, finite-size charge corrections: 3 s on 4 vCPUs (AMD EPYC)."]}}